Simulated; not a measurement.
{"formula": "LiFeW2O8", "space_group": "C2/c", "property": "refractive index and optical absorption", "method": {"name": "r²SCAN+U by independent particles, moved to HSE06's gap, without excitons, local fields, phonons or spin–orbit coupling", "program": "dft", "known_error": "We have no test on magnets, and in our tests on 54 other crystals with direct gaps over 1.2 eV, it missed the refractive index measured below the gap by 3% on average."}, "notes": ["In a magnet one shift for all transitions is crude, and those within an ion's own shell, which colour many such crystals, are missing. If p, d or f levels of W form a band edge, spin–orbit coupling mixes them, which can brighten a weak or forbidden transition, though not one that parity forbids, and can shrink the spread between polarisations.", "The onsets share the error of HSE06's gap. In our tests on 44 magnetic insulators of 3d metals, HSE06 missed the measured gap, mostly an edge of absorption, by 0.7 eV on average, and was usually too wide.", "The remaining notes are on the crystal's structure and ground state.", "In our tests on oxides, the gap in r²SCAN with a U missed measured ones by 0.5 eV on average, and was about as often too wide as too narrow.", "r²SCAN+U can choose the wrong magnetic order, or give one to a crystal that really has none."], "values": {"refractive_index_at_long_wavelengths": 2.23, "electronic_permittivity": 4.97, "refractive_index_at_589_nm": 2.31, "refractive_index_at_589_nm_by_polarisation": {"along b": 2.23, "at 27° from c": 2.32, "at 27° from a": 2.39}, "birefringence_at_long_wavelengths": 0.134, "birefringence_at_589_nm": 0.155, "abbe_number": 19, "onset_of_direct_absorption_at_1_per_μm_eV": 3.77, "onset_above_band_gap_eV": 0.04, "onset_of_direct_absorption_at_10_per_μm_eV": 4.05, "direct_absorption_at_589_nm_per_μm": 0, "efficiency_of_an_ideal_solar_cell_0.5_μm_thick_by_direct_absorption_percent": 0.4}, "structure": {"cell": {"a": 9.303, "b": 11.442, "c": 4.901, "beta": 90.59}, "sites": [["Li", "4e", 0, 0.1585, 0.25], ["Fe", "4e", 0, 0.6666, 0.25], ["W", "8f", 0.2469, 0.0915, 0.745], ["O", "8f", 0.1203, 0.3184, 0.088], ["O", "8f", 0.122, 0.1937, 0.6051], ["O", "8f", 0.137, 0.4408, 0.574], ["O", "8f", 0.1456, 0.0485, 0.0558]], "relaxed_in": "r²SCAN+U (U = 2.5 eV on Fe and 3 eV on W)", "starting_structure": "a measured one from the Crystallography Open Database"}, "ground_state": {"method": "r²SCAN+U", "program": "dft", "energy_above_hull_meV_per_atom": 0, "magnetic_order": "antiferromagnetic"}, "notes_on_the_results": {"notes": ["Every transition is moved up by 0.95 eV, which makes the least direct gap 3.73 eV, as in HSE06. That is also its band gap, to within 0.02 eV.", "The transition across r²SCAN+U's least direct gap is weak: its Kane energy 2|p|²/m is 0.07 eV, as a mean over polarisations. That is summed over the 2 transitions within about 0.03 eV of the lowest. The first transition at that point whose mean Kane energy is 1 eV or more lies 1.83 eV higher.", "Some polarisation reaches 1 per μm at 3.75 eV, and at 3.83 eV all of them do, a spread of 0.08 eV. The first polarisation lies at 37° from a and the last at 4° from b, 82° apart.", "Up to 11 eV, the mean ε₂, smoothed, has a peak of 7.4 at 6.2 eV."]}, "run_times": {"this_property": ["HSE06 single point with band energies (48 atoms, 18 k-points, bands at 9 k-points, spin-polarised): 2.3 min on 32 vCPUs (AMD EPYC).", "r²SCAN+U single point with independent-particle optics, 2 runs (48 atoms, 90 k-points, spin-polarised): 1.9 min (1 k-point for the optics, 129 empty bands) and 86 min (182 empty bands) on 16 vCPUs (AMD EPYC).", "Together these used 25 vCPU-hours."]}}